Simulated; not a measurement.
{"formula": "SnV4Se8", "space_group": "F-43m", "property": "band gap", "method": {"name": "HSE06, without phonons or spin–orbit coupling", "program": "dft", "known_error": "In our tests HSE06 left no gap in two magnets that are measured to have one of about 1 eV or more."}, "notes": ["The calculation keeps the crystal's symmetry, so it could miss a gap that needs orbitals or charges to order, or atoms to pair.", "The remaining notes are on the crystal's structure and ground state.", "Without a U, r²SCAN can turn an insulating sulfide or selenide with moments into a metal, as r²SCAN did GaV₄S₈ in our tests, though most such metals had no gap in HSE06 either.", "r²SCAN can give a metal moments that are too large, or that the real one lacks, and can choose the wrong order."], "caution": "Some of these results are doubtful; see the notes after them.", "values": {"band_gap_eV": 0.0}, "structure": {"cell": {"a": 10.546}, "sites": [["Sn", "4a", 0, 0, 0], ["V", "16e", 0.3913, 0.3913, 0.3913], ["Se", "16e", 0.141, 0.141, 0.141], ["Se", "16e", 0.6248, 0.6248, 0.6248]], "relaxed_in": "r²SCAN", "starting_structure": "a calculated one, made by putting other elements into a structure from the Materials Project or the Crystallography Open Database and relaxing it with the learned potential PET-OMat"}, "ground_state": {"method": "r²SCAN", "program": "dft", "energy_above_hull_meV_per_atom": 12, "band_gap_eV": 0.0, "band_gap_with_spin_orbit_eV": 0.0, "magnetic_order": "ferromagnetic"}, "notes_on_the_results": {"notes": ["It isn't counted as a half-metal in HSE06: the majority spin has a gap of 0.50 eV, but the Fermi level lies at or beyond its lower edge.", "HSE06's state is the lower of two that were found with the d or f orbitals filled differently, by 43 meV per atom.", "The remaining notes are on the crystal's structure and ground state.", "Spin–orbit coupling takes the ground state's density of states at the Fermi level from 1.13 to 0.81 per eV per atom. So large a change may come from a sharp peak, and is then unreliable."]}, "run_times": {"this_property": ["HSE06 single point with band energies (13 atoms, 4×4×4 k-mesh, bands at 2 k-points, spin-polarised): 2.2 min on 16 vCPUs (AMD EPYC).", "PBEsol+U single point, 2 runs (13 atoms, 2×2×2 k-mesh, spin-polarised): 9 to 10 s each on 4 vCPUs (AMD EPYC).", "PBEsol+U search for the lowest filling of the orbitals (13 atoms, 2×2×2 k-mesh, spin-polarised, light settings): 6.0 min on 4 vCPUs (AMD EPYC).", "PBEsol+U single point, 3 runs (13 atoms, 2×2×2 k-mesh, spin-polarised): 11 to 17 s each on 4 vCPUs (AMD EPYC), summing to 41 s.", "HSE06 single point with band energies (13 atoms, 4×4×4 k-mesh, bands at 2 k-points, spin-polarised): 3.7 min on 32 vCPUs (AMD EPYC).", "Together these used 3.0 vCPU-hours."]}}